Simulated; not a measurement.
{"step": "Ru(CH2CHCH2)2(cod)* → Ru(CH2CHCH2)(CH2CHCH)(cod)* + H*", "covered_by": "CO*, 12 in the cell, or 7.5 a nm²", "abbreviations": {"cod": "1,5-cyclooctadiene, C8H12"}, "face": "Ru(0001)", "about": "Part of a network of reactions for the thermal atomic layer deposition of Ru on itself. The slab was cut from the crystal at rev-vdW-DF2's lattice (a = 2.711, c = 4.276 Å), and is 6.4 Å thick, with its lowest 50% of atoms held. In rev-vdW-DF2's tests of this slab with Cl, CO and an adatom, a finer k-mesh than the energies' moved an energy of adsorption by up to 0.01 eV (0.5%), a wider cell (where the site was the same) by 0.01 eV (0.6%), and more held layers by 0.07 eV (3.3%), where the percentages are of those energies' mean size.", "method": "Plane-wave PAW DFT in our DFT code. rev-vdW-DF2 made the structures and vibrations, from starts that learned potentials proposed, and r²SCAN+rVV10, optB88-vdW and RPBE are single points on those structures. optB88-vdW is close kin to rev-vdW-DF2, so their agreement shows little. RPBE has no dispersion, so it binds large fragments too weakly, to the slab and to each other. A star marks what is adsorbed. Energies are electronic, with no zero-point energy unless they say so. PET-MAD ran with D3 dispersion. The slab is Ru100, with its lowest 50 atoms held, in a cell of 1.59 nm² by 27.5 Å, with a dipole correction. Its k-mesh is 2×2 shifted for structures and 3×3 shifted for energies, which are extrapolated from a Gaussian smearing of 0.2 eV. Each energy had a search for lower electronic states. rev-vdW-DF2's also tested for a magnet, and the other methods have spin only where it found one. In a bond or a structure the slab's atoms are marked (s) and the layer's (l), and z is from the slab's highest atom under the layer alone. Atoms count as bonded within 1.22 times the sum of their covalent radii plus 0.1 Å, and hollows of different stacking aren't told apart. Wavenumbers are with the slab held still, so by the reduced mass the stretch of a bond to one of its atoms is too low, by up to about half where that atom is much the lighter. The layer is held still too, so the stretch of a heavy atom's bond to one of its light atoms can be several times too low. The layer's copies are spectators, and whatever the equation names is added to them. Every structure has that same count, which stay whole on the slab but are arranged anew, and its energy is taken against the layer alone, as its own search arranged it, which needn't be the lowest way. What is added can squeeze the spectators into the rest of a small cell, which can cost more than on a wide face at this coverage. Only a metal atom that is added, bare or in a complex, may bond to spectators, and not if one of its ligands is their like. Any other bond to one counts as another species, and so as another step. Whether such a layer would form, or last at a process's temperature, isn't tested here. Each reactant and product is at its lowest found, in a cell of its own with the whole layer. But Ru(CH2CHCH2)2(cod)* was sought by landing the free molecule, so a lower form may lie behind a barrier. A path may pass through such a form, and the values still count from the given one.", "the_layer_alone_in_rev-vdW-DF2": {"copies_by_their_bonds": {"C to 1 Ru": 9, "C to 3 Ru": 3}}, "search": "The learned potential PET-MAD began 18 scans and 40 guesses with the bonds half made, tried tops in 64 further arrangements of the spectators, and refined the lowest. DFT tried 3 of its lowest paths, and a lower one may exist. Moves between sites, of the spectators too, are taken to be faster than the step.", "known_errors": ["Against 15 barriers of small molecules on Ru, Rh, Ir and NiAl, derived from measurements (three are those of functionals that match molecular beams, one of them RPBE), the mean absolute error was 0.41 eV (46% of the mean size) in rev-vdW-DF2, 0.50 (55%) in r²SCAN+rVV10, 0.35 (39%) in optB88-vdW and 0.16 (18%) in RPBE. On average rev-vdW-DF2 put the 7 from the gas 0.56 eV (77%) too low, the 5 splittings on the surface 0.29 eV (31%) too low and the 3 recombinations 0.28 eV (22%) too high. In rev-vdW-DF2, 29 differences between them of over 0.2 eV (0.87 on average) were 58% off, and 86% had the right sign. So rev-vdW-DF2 missed our pass mark (0.2 eV and 25%, with differences under 50% off and 85% right in sign). RPBE met it. Trends between faces are barely tested. No measured case had a halogen, a precursor or a large ligand, or was on Mo or a silicide.", "In all 26 whole reactions that were checked against tabulated enthalpies (of metal halides, carbonyls and RuO₄), all four methods put the way from the gaseous precursor to the film too far uphill, by a mean 1.6 to 1.9 eV a molecule (47% to 57% of the mean size). Their spread doesn't show this error, and how it's shared among the steps is unknown.", "That check is of clean faces. Among spectators only two values were checked, water's binding among O on Ru and CO's barrier to burning among O on Rh (with 0.44 of a layer, against the measured 0.5), and the mean absolute error was 0.18 eV (20% of the mean size) in rev-vdW-DF2, 0.33 (37%) in r²SCAN+rVV10, 0.18 (21%) in optB88-vdW and 0.27 (30%) in RPBE. These are too few for a pass.", "A lower arrangement may exist. A fragment that is no step's reactant has seldom had such a start.", "Of 161 random states and tops on covered faces, a search twice as long from another seed found one lower by over 0.1 eV for 29 (18%), by 1.12 eV at most, and only a higher one for 25. It found one for 1 of the 2 that had none.", "In 14 random cases with no spin in the narrower cells, VASP's r²SCAN+rVV10 gave the saddles' heights over their two ends within 0.008 eV of this program's on average (1.0% of their mean size), and 0.04 eV at worst."], "outcome": "The top is a saddle that was converged on DFT's forces, with a negative curvature along its mode. DFT relaxations from its two sides gave the structures before and after it. Those could stop at 0.05 eV/Å, so either may be a shelf and no true minimum.", "top_above_the_reactants_eV": {"covered": {"rev-vdW-DF2": 0.61, "r²SCAN+rVV10": 0.65, "optB88-vdW": 0.76, "RPBE": 0.68, "range": "0.15 eV, 22% of their mean size (0.15 eV without RPBE)"}}, "top_above_the_free_molecule_eV": {"covered": {"rev-vdW-DF2": -1.11, "r²SCAN+rVV10": -1.44, "optB88-vdW": -0.96, "RPBE": 2.44, "range": "3.88 eV, 261% of their mean size (0.48 eV without RPBE)", "signs": "differ, but only by RPBE's"}, "clean": {"rev-vdW-DF2": -1.26, "r²SCAN+rVV10": -1.66, "optB88-vdW": -1.2, "RPBE": 0.72}}, "rise_of_the_top_from_the_clean_face_eV": {"rev-vdW-DF2": 0.16, "r²SCAN+rVV10": 0.22, "optB88-vdW": 0.25, "RPBE": 1.72, "range": "1.56 eV, 266% of their mean size (0.09 eV without RPBE)", "signs": "agree"}, "rates": {"about": "By transition-state theory, at kT/h over the highest in free energy of the top and the two sides, with no tunnelling, diffusion or count of equivalent paths. Where two fragments meet, a constant is per site, and is to be multiplied by both coverages. The adsorbate's atoms vibrate harmonically on a rigid slab, with imaginary modes and those under 50 cm⁻¹ raised to that, which understates the entropy of what is loosely bound. They leave out the layer's own vibrations and the entropy of its arrangements. The products apart have no energy here, so no rise to them is counted.", "°C": [200, 300, 400], "forward": {"rev-vdW-DF2_zero_point_change_to_the_top_eV": -0.18, "rev-vdW-DF2_prefactor_over_the_top_at_300_°C_per_s": "5.3e+12", "log10_rate_constant_per_s": {"rev-vdW-DF2": [8.0, 8.9, 9.5], "r²SCAN+rVV10": [7.7, 8.6, 9.3], "optB88-vdW": [6.5, 7.6, 8.4], "RPBE": [7.3, 8.3, 9.0], "range": [1.5, 1.3, 1.1], "range_without_RPBE": [1.5, 1.3, 1.1]}}, "from_the_gas": {"about": "Of an ideal gas that is trapped at every collision, and then either leaves or takes this step, on 15 sites a nm². It assumes a free way to where the path begins, which may be a ready hole in the layer, so the real chance may be orders of magnitude lower.", "collisions_per_site_and_s_at_10_Pa": [4700.0, 4300.0, 4000.0], "log10_chance_per_collision_if_the_way_in_is_free": {"rev-vdW-DF2": [0.0, 0.0, 0.0], "r²SCAN+rVV10": [0.0, 0.0, 0.0], "optB88-vdW": [0.0, 0.0, 0.0], "RPBE": [-29.1, -24.7, -21.6], "range": [29.1, 24.7, 21.6], "range_without_RPBE": [0.0, 0.0, 0.0]}}}, "in_rev-vdW-DF2": {"apart": {"Ru(CH2CHCH2)2(cod)*": "C to 1 Ru (×2)", "H*": "H to 3 Ru"}, "along_the_path": {"before": {"eV_against_the_top_on_the_structures_mesh": -0.49, "parting_C15–H17_Å": 1.14, "bonded": "C to 3 Ru"}, "top": {"eV_against_the_top_on_the_structures_mesh": 0.0, "parting_C15–H17_Å": 1.67, "bonded": "C to 3 Ru; H to 1 Ru (×2)"}, "after": {"eV_against_the_top_on_the_structures_mesh": -0.54, "parting_C15–H17_Å": 2.69, "bonded": "C to 1 Ru; C to 3 Ru; H to 1 Ru; H to 3 Ru"}}, "at_the_top": {"bonds_to_the_slab_Å": {"C15–Ru(s)": [2.08, 2.22, 2.23], "H16–Ru(s)": [1.95], "H17–Ru(s)": [1.65]}, "own_bonds_Å": {"Ru1–C2": 2.19, "Ru1–C5": 2.18, "C2–C5": 1.42, "Ru1–C7": 2.25, "C5–C7": 1.41, "Ru1–C10": 2.17, "Ru1–C13": 2.24, "C10–C13": 1.42, "C13–C15": 1.46, "C15–H16": 1.17, "Ru1–C18": 2.29, "Ru1–C20": 2.26, "C18–C20": 1.4, "C20–C22": 1.5, "C22–C25": 1.54, "Ru1–C28": 2.23, "C25–C28": 1.51, "Ru1–C30": 2.24, "C28–C30": 1.4, "C30–C32": 1.5, "C18–C35": 1.52, "C32–C35": 1.54}, "bader_charge_e": 0.2, "bader_charges_e": {"Ru1": 0.71, "C2": -0.09, "C5": -0.06, "C7": -0.12, "C10": -0.12, "C13": -0.12, "C15": -0.4, "C18": -0.09, "C20": -0.1, "C22": 0.03, "C25": 0.04, "C28": -0.13, "C30": -0.07, "C32": 0.06, "C35": 0.05}, "work_function_eV": {"the_layer_alone": 6.45, "with_it": 5.14}, "wavenumbers_cm-1": "777i 39 45 54 58 91 101 145 171 187 200 221 225 249 263 271 283 298 315 319 350 361 373 380 398 424 428 467 486 501 551 555 566 674 681 749 768 775 785 789 810 822 828 849 856 878 908 913 930 938 948 959 963 971 975 990 1003 1009 1013 1055 1074 1085 1134 1163 1168 1171 1196 1201 1214 1215 1221 1239 1275 1288 1299 1324 1352 1360 1366 1392 1397 1405 1427 1428 1459 1465 1474 1492 1495 1821 2272 2741 2758 2910 2925 2932 2964 2968 2984 2999 3020 3032 3038 3046 3048 3052 3053 3072 3093 3114 3119", "to_the_nearest_spectators_Å": ["H21–O(l) 2.34", "H12–O(l) 2.44", "H29–O(l) 2.47"], "structure_Å": "Ru1 0.00 0.00 4.13; C2 -1.02 -0.65 5.95; H3 -0.41 -0.39 6.81; H4 -2.07 -0.37 6.04; C5 -0.71 -1.79 5.15; H6 -1.53 -2.31 4.64; C7 0.62 -2.06 4.81; H8 0.82 -2.82 4.05; H9 1.44 -1.90 5.51; C10 -1.85 -0.15 2.99; H11 -2.05 0.81 2.48; H12 -2.70 -0.56 3.53; C13 -0.94 -1.07 2.39; H14 -0.98 -2.12 2.67; C15 0.11 -0.69 1.45; H16 1.12 -1.18 1.77; H17 0.49 0.93 1.59; C18 1.59 0.69 5.62; H19 1.73 -0.14 6.32; C20 2.18 0.55 4.36; H21 2.73 -0.37 4.16; C22 2.49 1.71 3.45; H23 3.44 2.19 3.74; H24 2.69 1.29 2.43; C25 1.35 2.74 3.34; H26 1.51 3.58 4.03; H27 1.40 3.20 2.32; C28 -0.03 2.15 3.51; H29 -0.66 2.24 2.62; C30 -0.73 2.03 4.72; H31 -1.82 2.02 4.65; C32 -0.19 2.45 6.06; H33 -0.29 3.54 6.16; H34 -0.83 2.01 6.85; C35 1.27 2.02 6.27; H36 1.96 2.79 5.89; H37 1.48 1.95 7.35; Ru(s) -1.24 -1.54 -0.09; Ru(s) 0.10 0.78 -0.01; Ru(s) 1.42 -1.59 -0.11; O(l) 3.91 -1.99 2.97; O(l) -4.99 -0.45 2.68; O(l) -2.61 3.75 2.61"}}, "notes": ["In RPBE the reactant lies above the free molecule at this structure, so barriers and rates from that state mean little there."], "doubts": ["The barrier to getting through the layer from the gas has no estimate here, and may be what limits this step."], "run_times": ["a search for a fragment's layers with the learned potential PET-MAD (162 atoms): 6,387 s on 16 vCPUs (Intel Xeon).", "anneals by molecular dynamics, and relaxations with a learned potential, and not DFT (124 atoms): 108 s on one shared H100.", "relaxations with a learned potential, and not DFT (124 atoms): 2 s on one shared H100.", "rev-vdW-DF2 relaxation of a slab in our DFT code, 4 runs (124 atoms): 232 to 694 s each on 16 vCPUs (AMD EPYC).", "rev-vdW-DF2 single point on a slab in our DFT code, with a search for lower electronic states, 3 runs (124 atoms): 91 to 3,045 s each on 16 vCPUs (AMD EPYC, Intel Xeon).", "a search for a fragment's poses with the learned potential PET-MAD (137 atoms): 1,658 s on 16 vCPUs (Intel Xeon).", "a search for a step's saddles with the learned potential PET-MAD, 2 runs (137 to 161 atoms): 1,213 to 1,523 s each on 16 vCPUs (Intel Xeon).", "a search for a fragment's poses among spectators with the learned potential PET-MAD (161 atoms): 446 s on 16 vCPUs (AMD EPYC).", "rev-vdW-DF2 search for a saddle and its ends in our DFT code, with the learned potential PET-MAD choosing the steps (161 atoms): 9,196 s on 16 vCPUs (Intel Xeon).", "r²SCAN+rVV10 single point on a slab in our DFT code, with a search for lower electronic states, 2 runs (124 to 161 atoms): 1,008 to 1,275 s each on 16 vCPUs (Intel Xeon).", "optB88-vdW single point on a slab in our DFT code, with a search for lower electronic states, 2 runs (124 to 161 atoms): 215 to 273 s each on 16 vCPUs (Intel Xeon).", "RPBE single point on a slab in our DFT code, with a search for lower electronic states, 2 runs (124 to 161 atoms): 108 to 228 s each on 16 vCPUs (AMD EPYC, Intel Xeon).", "a run of our DFT code that needed more memory (161 atoms): 400 s on 16 vCPUs (AMD EPYC).", "rev-vdW-DF2 single point on a slab in our DFT code, with a search for lower electronic states (161 atoms): 851 s on 32 vCPUs (Intel Xeon).", "rev-vdW-DF2 force constants of an adsorbate by finite differences in our DFT code, 7 runs (161 atoms): 1,309 to 2,439 s each on 16 vCPUs (AMD EPYC, Intel Xeon)."]}